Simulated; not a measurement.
{"formula": "RaNb2F11", "space_group": "Ibam", "property": "relaxed structure and formation energy", "method": {"name": "r²SCAN", "program": "dft", "known_error": "On oxides and halides in our tests, it missed measured formation enthalpies by 0.07 eV per atom and volumes by 1% on average."}, "notes": ["A learned potential took the relaxation's first steps, and DFT finished it. No distortion of lower symmetry was looked for, except any that an order of spins or orbitals brings, so the crystal may be unstable against one.", "The values with spin–orbit coupling rest on a further run, with no atom moved and the spins started along c. All the others leave it out.", "The hull is built from a list of measured and predicted phases of these elements, in the same method. Most of those were relaxed by a learned potential and then loosely by DFT, which in a few left the potential's cell as it was.", "In our tests the cohesive energies of 22 transition metals missed by 0.4 eV per atom on average, and a compound carries its elements' errors in proportion.", "A label such as F1 counts that element's sites, in the structure's order.", "The formation energy is relative to bcc Ra, bcc Nb and F₂ molecules.", "Our list of phases has no other structure of this formula, so none was compared.", "Nearly all the compounds of Ra from which the hull is built are copies of like elements' compounds, so a missing competing phase is likelier than usual.", "Radium has no stable isotope, so this crystal is radioactive.", "Without a U, r²SCAN can turn an insulating oxide or halide with moments into a metal.", "r²SCAN can give a metal moments that are too large, or that the real one lacks, and can choose the wrong order."], "caution": "Some of these results are doubtful; see the notes after them.", "structure": {"cell": {"a": 7.699, "b": 10.184, "c": 12.564}, "sites": [["Ra", "4a", 0, 0, 0.25], ["Nb", "8j", 0.1279, 0.3214, 0], ["F", "4d", 0.5, 0, 0], ["F", "8j", 0.1388, 0.7159, 0], ["F", "16k", 0.0941, 0.1996, 0.1168], ["F", "16k", 0.2478, 0.0772, 0.3936]], "relaxed_in": "r²SCAN", "before_relaxation": {"source": "a guess, made by putting other elements into another crystal's structure, with its cell estimated from like compounds, by learned potentials and a fit to DFT's volumes", "space_group": "Ibam", "cell": {"a": 7.726, "b": 10.278, "c": 12.174}, "sites": [["Ra", "4a", 0, 0, 0.25], ["Nb", "8j", 0.1218, 0.3218, 0], ["F", "4d", 0.5, 0, 0], ["F", "8j", 0.138, 0.7157, 0], ["F", "16k", 0.0956, 0.1998, 0.1215], ["F", "16k", 0.25, 0.0815, 0.3886]]}}, "values": {"formation_energy_eV_per_atom": -3.502, "energy_above_hull_meV_per_atom": 12, "cohesive_energy_eV_per_atom": 5.22, "band_gap_eV": 0.0, "states_at_fermi_level_per_eV_per_atom": 0.09, "unenhanced_sommerfeld_coefficient_mJ_per_K2_per_mol_of_atoms": 0.22, "density_g_per_cm3": 4.19, "volume_Å3_per_atom": 17.59, "magnetic_order": "ferromagnetic", "kind_of_order_is_decided_in_this_method": false, "net_moment_μB_per_formula_unit": 1.0, "formation_energy_with_spin_orbit_eV_per_atom": -3.502, "band_gap_with_spin_orbit_eV": 0.0, "states_at_fermi_level_with_spin_orbit_per_eV_per_atom": 0.09, "dimensions_of_bonding": 3, "is_polar": false, "nearest_neighbours_Å": {"Nb–F": 1.94, "Ra–F": 2.73}, "neighbours": {"Ra": "8 F (4 at 2.73 and 4 at 2.74 Å)", "Nb": "7 F (4 at 1.94, 1 at 2.07 and 2 at 2.09 Å)", "F1": "2 Nb at 2.07 Å (180° apart)", "F2": "2 Nb at 2.09 Å (160° apart)", "F3": "1 Nb at 1.94 Å and 1 Ra at 2.73 Å", "F4": "1 Nb at 1.94 Å and 1 Ra at 2.74 Å"}, "lowest_mixture_of_other_formulas": [{"formula": "RaNbF6", "space_group": "C2/m", "share_of_atoms": 0.571, "formation_energy_eV_per_atom": -3.645, "structure_is_by_analogy": true}, {"formula": "NbF5", "space_group": "C2/m", "share_of_atoms": 0.429, "formation_energy_eV_per_atom": -3.339, "structure_is_from": "the Materials Project"}], "energy_above_that_mixture_meV_per_atom": 12}, "notes_on_the_results": {"notes": ["The states at the Fermi level are averaged over about 0.1 eV. Its bands overlap so little that this average may be what gives it most of them, so they and the Sommerfeld coefficient are only rough.", "Through its 8 F, Ra shares corners with 8 Nb. Through its 7 F, Nb shares corners with 4 Ra and 3 Nb.", "The relaxed crystal is itself among the listed phases, one built by analogy with a form of BaNb₂F₁₁.", "The magnetic order is undecided, since the lowest states are too close to rank with confidence.", "Any gap is under 0.05 eV, as the valence and conduction bands touch or nearly do. They are at most 0.01 eV apart.", "With spin–orbit coupling it has no gap, as the valence and conduction bands, of both spins together, touch. Without it there is none, as they touch."]}, "run_times": {"relaxation_and_ground_state": ["The learned potential PET-MAD, first guess at the structure, which DFT may not use (28 atoms): 9 s on 4 vCPUs (AMD EPYC).", "r²SCAN single point, 2 runs (28 atoms): 34 s (45 k-points, light settings) and 79 s (3×3×3 k-mesh, spin-polarised) on 4 vCPUs (Intel Xeon).", "r²SCAN single point, 12 runs (spin-polarised): from 28 s (28 atoms, 45 k-points, light settings) to 2.9 min (56 atoms, 96 k-points) on 16 vCPUs (Intel Xeon), summing to 12 min.", "r²SCAN relaxation (28 atoms, 75 k-points, spin-polarised, 9 steps): 4.2 min on 16 vCPUs (Intel Xeon).", "r²SCAN single point with band energies, 3 runs (28 atoms, 192 k-points, spin-polarised): from 79 s (bands at 15 k-points) to 2.4 min (bands at 103 k-points) on 16 vCPUs (Intel Xeon), summing to 5.8 min.", "r²SCAN single point with density of states (28 atoms, 45 k-points, 360-point k-mesh for the density of states, spin-polarised): 67 s on 16 vCPUs (Intel Xeon).", "r²SCAN+SOC single point with density of states (28 atoms, 45 k-points, 360-point k-mesh for the density of states): 9.7 min on 16 vCPUs (Intel Xeon).", "r²SCAN+SOC single point with band energies (28 atoms, 45 k-points, bands at 18 k-points): 6.0 min on 16 vCPUs (Intel Xeon).", "Together these used 11 vCPU-hours."]}}